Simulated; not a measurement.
{"material": "amorphous SiO₂/largely crystalline HfO₂ with an oxide layer of 50% Lu and 50% Nb, at 3.6×10¹⁴ cations/cm²", "family": "thinner and thicker dipole layers between amorphous silica and largely crystalline hafnia", "design": {"dopant": "Lu", "codopant": "Nb", "share": 50, "cations": 4}, "added_cations_1e14_per_cm2": {"Lu": 1.81, "Nb": 1.81}, "method": "Learned potentials made this structure. NEP89 quenched the two films, and PET-MAD relaxed them, and then, with every mass set to 25 u, melted the middle of the stack at 5000 K, held it at 3200 K for 4.5 ps, cooled it to 1400 K in 9 ps and then to 100 K, and relaxed it. r²SCAN at 500 eV (PAW, Γ point, dipole correction) then relaxed it for up to 12 steps, towards 0.12 eV/Å. Atoms tagged 0 stayed where the potentials put them, and those tagged 2 moved as one body. The undoped stacks' and crystalline oxides' values were calculated beforehand in the DFT code, with the same PAW files. A threshold shift is the vacuum step of a blank, which is the same stack with a layer of HfO₂, less this stack's. The blank's layer has as many cations as this one. What HSE06 adds to the blank is taken from a blank with eight. No cell was tested for whether bonds still join the silica to the hafnia.", "check_against_measurements": "At this dose the method failed its check. With La, Al and Y, mean shifts from the blank were 0.165 V off, where predicting no shift gives 0.166, though the three came out in the measured order. From the stack with no layer, which wasn't the check's zero, they were 0.05 V off. The measured values were interpolated or scaled from other doses, and the other elements and quantities are unchecked at this one. No measured shift was compared for Lu. No measured shift was compared for Nb.", "limits": "There is no silicon channel, gate metal or fixed charge, and the layer was put at the interface by hand. The potentials have no explicit long-range electrostatics. PET-MAD's energies favour large dipoles more than r²SCAN's do, so it probably exaggerates differences between layers. The slab's free faces can set its gap. The melt's height is fixed by an assumed volume for each oxide, which the added thickness mostly repeats.", "note": "This is one small glass. Its step scatters from glass to glass by 0.6 to 1.2 V, depending on the layer, so only the mean of many is a prediction. A state's shares are as the DFT code divides it among the atoms, and another division would give other shares.", "zero_of_the_shifts": "The blank only adds HfO₂ to HfO₂, which should shift nothing, yet its vacuum step lies 0.21 ± 0.05 V from that of the stack with no layer, for an unknown cause. So the zero of these shifts is unsure by about that much, and those from the blank were mostly more negative than the measured ones. This layer's mean shift is negative from the blank and positive from the stack with no layer, so the calculation doesn't show which way it moves a threshold.", "threshold_shift_of_all_cells_V": {"mean": -0.045, "standard_error": 0.076, "cells": 127, "mean_from_the_stack_with_no_layer": 0.175}, "r2SCAN": {"vacuum_step_hafnia_less_silica_eV": 0.171, "slab_gap_eV": 3.106, "highest_filled_state_shares": {"O": 0.95, "Si": 0.0, "Hf": 0.05, "Nb": 0.0, "Lu": 0.0}, "lowest_empty_state_shares": {"O": 0.34, "Si": 0.02, "Hf": 0.03, "Nb": 0.6, "Lu": 0.01}, "threshold_shift_V": -1.838, "largest_force_left_eV_per_angstrom": 0.044, "dopants": {"Lu": {"effective_coordination_number": 5.35, "oxygen_bond_angstrom": 2.212, "share_of_its_oxygens_on_Si": 0.1, "share_of_its_oxygens_on_Hf": 0.8}, "Nb": {"effective_coordination_number": 4.08, "oxygen_bond_angstrom": 1.883, "share_of_its_oxygens_on_Si": 0.22, "share_of_its_oxygens_on_Hf": 0.78}}, "Si_O_Si_bridges": 46, "oxygens_on_one_Si": 4, "O_O_bonds": 0}, "structure_from_the_learned_potentials": {"cell_angstrom": [10.5, 10.5, 28.0], "elements": "O O O Si O O Si O O Si Si Si O O Si Si O Si O Si O Si Si Si O O Si O Si O O O Si Si O O Si O O Si O O Si O O O O O O O O O O Si O Si Si O O Si O O O O O O O O Si O O O O O O O Hf Hf Hf Hf Hf Hf O Hf O Hf O O O O Hf O Hf O O O Hf O O Hf O O O O O O Hf Hf O O O O Hf Hf O O O O O O O O O O Hf O O O O O Hf Hf Hf Hf O Hf O Hf O O O O O Hf O Nb O O Nb O Lu O O O O Lu", "tags": "100100001000001110111101111100100010100001000010111100110001100001110101211222212111111212221122221122111111212121212111212221212211222212121221111111111111", "positions_angstrom": [[1.24, 10.361, 12.851], [1.394, 6.51, 7.418], [8.62, 4.161, 5.161], [0.563, 6.688, 11.025], [8.257, 10.079, 8.7], [5.277, 7.773, 5.632], [3.845, 8.242, 6.2], [9.301, 0.424, 6.599], [5.081, 8.312, 10.198], [4.896, 7.31, 8.911], [1.675, 0.043, 8.786], [8.517, 4.153, 8.288], [9.757, 8.275, 7.332], [2.667, 0.768, 7.749], [8.362, 10.194, 10.312], [7.054, 2.456, 11.032], [5.697, 2.544, 11.957], [6.628, 7.547, 6.486], [4.299, 5.978, 9.655], [2.127, 1.097, 13.392], [4.14, 1.865, 9.896], [6.072, 6.253, 12.857], [4.367, 3.67, 6.203], [5.954, 8.825, 11.467], [9.858, 10.078, 10.876], [9.887, 5.717, 11.652], [8.485, 4.995, 11.204], [0.802, 8.12, 11.74], [2.022, 5.938, 6.035], [6.277, 7.185, 8.053], [7.448, 9.02, 10.924], [3.202, 4.806, 6.069], [3.911, 0.792, 6.738], [8.727, 9.536, 7.25], [6.498, 2.792, 9.522], [3.847, 7.892, 7.804], [0.825, 9.719, 11.444], [3.892, 2.138, 5.78], [4.679, 3.568, 7.793], [0.535, 7.675, 8.138], [0.061, 2.708, 6.329], [8.252, 3.423, 11.55], [7.195, 4.681, 5.831], [7.486, 8.92, 6.418], [1.434, 8.998, 8.382], [0.747, 5.16, 5.318], [4.466, 6.007, 12.362], [3.81, 9.864, 5.958], [0.064, 7.02, 9.531], [7.688, 1.0, 10.949], [4.463, 6.345, 16.739], [3.28, 1.547, 12.341], [7.202, 4.192, 7.369], [10.064, 4.243, 5.98], [7.183, 5.705, 11.846], [3.575, 5.518, 11.046], [5.148, 2.332, 8.721], [7.341, 6.294, 5.77], [0.371, 0.977, 8.585], [4.148, 2.468, 11.394], [1.91, 10.36, 10.386], [2.702, 7.331, 5.446], [9.688, 4.899, 7.431], [8.979, 2.593, 8.405], [5.714, 4.137, 5.353], [2.034, 5.997, 11.107], [3.521, 3.935, 11.218], [8.363, 5.047, 9.604], [9.943, 1.676, 7.453], [6.203, 7.857, 12.754], [5.21, 1.019, 7.734], [5.13, 9.988, 12.277], [9.906, 0.854, 22.839], [9.825, 1.875, 18.43], [5.906, 0.147, 15.091], [1.157, 3.247, 20.824], [2.91, 4.665, 21.305], [1.157, 2.002, 22.411], [8.163, 7.247, 22.414], [2.578, 5.832, 17.627], [6.409, 4.666, 21.304], [8.011, 2.89, 18.776], [6.361, 1.741, 18.984], [9.744, 5.414, 17.274], [2.928, 7.29, 18.892], [2.939, 0.42, 17.428], [6.04, 6.936, 18.804], [8.168, 8.496, 20.832], [7.38, 1.906, 16.758], [1.159, 5.775, 21.024], [9.91, 9.911, 21.317], [1.161, 8.496, 20.831], [1.174, 2.872, 18.711], [0.669, 6.825, 17.789], [9.913, 8.543, 22.794], [2.908, 8.545, 22.787], [8.158, 2.0, 22.409], [2.907, 3.297, 22.78], [4.066, 8.056, 14.446], [6.463, 5.646, 17.465], [9.908, 3.296, 22.785], [4.658, 0.526, 21.021], [8.163, 9.892, 17.068], [6.157, 9.715, 19.151], [1.23, 9.676, 17.035], [5.284, 3.955, 16.981], [4.721, 8.325, 18.761], [3.988, 5.95, 14.829], [4.66, 5.779, 21.016], [9.795, 4.41, 19.114], [6.406, 3.296, 22.775], [4.605, 1.552, 17.018], [2.907, 9.913, 21.314], [6.369, 0.176, 17.399], [2.913, 6.102, 22.833], [8.1, 4.101, 17.14], [8.161, 0.523, 21.025], [10.132, 9.735, 19.119], [9.653, 1.309, 15.491], [3.074, 4.426, 19.055], [2.908, 0.856, 22.836], [8.195, 6.565, 17.017], [1.156, 0.524, 21.026], [4.656, 3.253, 20.821], [6.408, 9.914, 21.313], [6.473, 4.355, 19.162], [6.41, 6.103, 22.832], [2.946, 1.843, 18.96], [8.164, 3.247, 20.823], [8.161, 5.776, 21.021], [9.912, 0.192, 17.239], [4.728, 2.954, 18.684], [4.657, 2.002, 22.405], [4.662, 7.249, 22.411], [9.909, 6.101, 22.837], [9.91, 4.662, 21.309], [7.311, 2.986, 14.3], [1.16, 7.248, 22.416], [1.565, 1.853, 16.866], [6.411, 8.545, 22.785], [2.86, 9.766, 19.141], [4.66, 8.501, 20.829], [6.406, 0.856, 22.834], [1.181, 8.522, 18.75], [4.546, 9.493, 17.07], [8.618, 2.828, 15.536], [9.958, 4.281, 15.481], [3.13, 0.419, 14.586], [4.627, 9.761, 14.136], [6.03, 5.738, 14.363], [1.609, 3.58, 15.352], [1.246, 2.324, 13.78], [3.757, 3.898, 14.657], [2.157, 5.797, 15.567], [1.19, 4.319, 17.383], [5.4, 2.674, 15.297]]}, "structure_after_r2SCAN": {"cell_angstrom": [10.5, 10.5, 28.0], "elements": "O O O Si O O Si O O Si Si Si O O Si Si O Si O Si O Si Si Si O O Si O Si O O O Si Si O O Si O O Si O O Si O O O O O O O O O O Si O Si Si O O Si O O O O O O O O Si O O O O O O O Hf Hf Hf Hf Hf Hf O Hf O Hf O O O O Hf O Hf O O O Hf O O Hf O O O O O O Hf Hf O O O O Hf Hf O O O O O O O O O O Hf O O O O O Hf Hf Hf Hf O Hf O Hf O O O O O Hf O Nb O O Nb O Lu O O O O Lu", "tags": "100100001000001110111101111100100010100001000010111100110001100001110101211222212111111212221122221122111111212121212111212221212211222212121221111111111111", "positions_angstrom": [[1.112, 10.583, 12.796], [1.394, 6.51, 7.418], [8.62, 4.161, 5.161], [0.553, 6.738, 11.052], [8.257, 10.079, 8.7], [5.277, 7.773, 5.632], [3.845, 8.242, 6.2], [9.301, 0.424, 6.599], [5.069, 8.308, 10.176], [4.896, 7.31, 8.911], [1.675, 0.043, 8.786], [8.517, 4.153, 8.288], [9.757, 8.275, 7.332], [2.667, 0.768, 7.749], [8.35, 10.183, 10.309], [7.066, 2.454, 11.022], [5.688, 2.542, 11.911], [6.628, 7.547, 6.486], [4.26, 5.965, 9.61], [1.891, 1.395, 13.354], [4.106, 1.88, 9.883], [6.02, 6.337, 12.868], [4.367, 3.67, 6.203], [5.934, 8.884, 11.435], [9.859, 10.046, 10.814], [9.854, 5.774, 11.653], [8.45, 5.034, 11.213], [0.839, 8.174, 11.773], [2.022, 5.938, 6.035], [6.277, 7.185, 8.053], [7.441, 9.004, 10.885], [3.202, 4.806, 6.069], [3.911, 0.792, 6.738], [8.727, 9.536, 7.25], [6.502, 2.769, 9.506], [3.847, 7.892, 7.804], [0.808, 9.776, 11.444], [3.892, 2.138, 5.78], [4.679, 3.568, 7.793], [0.535, 7.675, 8.138], [0.061, 2.708, 6.329], [8.261, 3.442, 11.5], [7.195, 4.681, 5.831], [7.486, 8.92, 6.418], [1.434, 8.998, 8.382], [0.747, 5.16, 5.318], [4.439, 6.121, 12.267], [3.81, 9.864, 5.958], [0.078, 7.051, 9.546], [7.718, 1.007, 10.951], [4.089, 6.973, 16.399], [3.332, 1.538, 12.446], [7.202, 4.192, 7.369], [10.064, 4.243, 5.98], [7.156, 5.712, 11.912], [3.549, 5.526, 11.014], [5.148, 2.332, 8.721], [7.341, 6.294, 5.77], [0.371, 0.977, 8.585], [4.148, 2.47, 11.381], [1.92, 10.379, 10.387], [2.702, 7.331, 5.446], [9.688, 4.899, 7.431], [8.979, 2.593, 8.405], [5.714, 4.137, 5.353], [2.007, 6.004, 11.123], [3.517, 3.938, 11.23], [8.334, 5.066, 9.599], [9.943, 1.676, 7.453], [6.164, 7.92, 12.708], [5.21, 1.019, 7.734], [5.167, 10.165, 12.049], [9.584, 1.544, 22.534], [9.487, 2.558, 18.126], [5.612, 0.657, 14.763], [0.835, 3.938, 20.518], [2.588, 5.355, 21.0], [0.835, 2.692, 22.106], [7.841, 7.937, 22.11], [2.245, 6.468, 17.314], [6.087, 5.356, 20.999], [7.684, 3.574, 18.502], [6.051, 2.411, 18.67], [9.434, 6.062, 16.924], [2.61, 7.926, 18.571], [2.621, 1.034, 17.054], [5.71, 7.604, 18.419], [7.846, 9.186, 20.527], [6.962, 2.588, 16.372], [0.837, 6.465, 20.719], [9.588, 10.601, 21.012], [0.838, 9.187, 20.526], [0.855, 3.54, 18.41], [0.357, 7.453, 17.474], [9.591, 9.233, 22.489], [2.586, 9.235, 22.482], [7.836, 2.69, 22.104], [2.585, 3.987, 22.475], [3.881, 8.61, 14.062], [6.142, 6.3, 17.108], [9.586, 3.986, 22.48], [4.336, 1.217, 20.716], [7.869, 10.64, 16.783], [5.837, 10.387, 18.854], [0.908, 10.274, 16.726], [4.89, 4.63, 16.764], [4.395, 8.993, 18.476], [3.624, 6.54, 14.529], [4.338, 6.469, 20.711], [9.494, 5.096, 18.79], [6.084, 3.986, 22.47], [4.295, 2.193, 16.699], [2.584, 10.603, 21.009], [6.046, 0.83, 17.108], [2.591, 6.792, 22.528], [7.801, 4.732, 16.825], [7.838, 1.213, 20.72], [9.842, 10.415, 18.814], [9.344, 1.965, 15.17], [2.698, 5.081, 18.765], [2.586, 1.547, 22.531], [7.886, 7.2, 16.647], [0.834, 1.215, 20.721], [4.334, 3.943, 20.516], [6.086, 10.604, 21.008], [6.177, 5.041, 18.853], [6.088, 6.793, 22.527], [2.61, 2.496, 18.607], [7.842, 3.937, 20.518], [7.839, 6.466, 20.716], [9.648, 0.867, 16.963], [4.385, 3.582, 18.415], [4.335, 2.692, 22.1], [4.339, 7.939, 22.106], [9.587, 6.791, 22.532], [9.588, 5.352, 21.004], [7.03, 3.617, 13.945], [0.838, 7.938, 22.111], [1.164, 2.438, 16.558], [6.089, 9.235, 22.48], [2.537, 10.421, 18.816], [4.337, 9.191, 20.524], [6.084, 1.546, 22.529], [0.873, 9.163, 18.45], [4.253, 10.121, 16.78], [8.279, 3.455, 15.228], [9.632, 4.911, 15.113], [2.743, 0.839, 14.661], [4.328, 10.362, 13.817], [5.768, 5.966, 14.412], [1.231, 4.127, 14.999], [1.1, 2.727, 13.411], [3.36, 4.464, 14.41], [1.809, 6.422, 15.196], [0.882, 4.93, 17.016], [5.124, 3.423, 15.08]]}, "run_times": ["melt and quench of 2 cells with the learned potential PET-MAD, 64 runs (156 atoms): 2,317 to 8,830 s each on 4 vCPUs (AMD EPYC, Intel Xeon).", "r²SCAN relaxation, 128 runs (156 atoms): 82 to 700 s each on 16 vCPUs (AMD EPYC, Intel Xeon).", "HSE06 single point, 4 runs (156 atoms): 394 to 645 s each on 16 vCPUs (AMD EPYC, Intel Xeon)."]}